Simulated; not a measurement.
{"formula": "Mg2Sn2AsP3", "space_group": "C2", "property": "lattice thermal conductivity", "of": {"temperature_K": 300}, "method": {"name": "the phonons' Boltzmann equation with three-phonon, four-phonon and isotope scattering, and wave-like tunnelling between branches, on forces from r²SCAN+rVV10", "program": "The DFT code, phono3py 4.13 and FourPhonon 1.3, with our own scripts for the force constants", "known_error": "In our test of r²SCAN near 300 K on 44 crystals that are bonded in three dimensions, it lay typically 13% above single crystals' measured values and 50% above polycrystals', and one in ten was off by a factor of 2."}, "notes": ["As and P are ordered here on sites with like surroundings, over which a real sample may mix them at random. The conductivity is the ordered model's. Scattering by disorder is left out, so the disordered alloy's may be several times lower, above all where it mixes unlike masses.", "The conductivity is a mean over directions, for the perfect lattice as it is at 0 K, whether or not that survives to this temperature.", "The force constants were fitted to the forces in 178 randomly displaced supercells, with Born charges found by perturbation theory with r²SCAN.", "The strongest bonds set the cubic forces' share, which says little of a loosely held atom.", "The carriers' medians are weighted by the heat that each mode carries, and that of the free path needn't be the product of the other two. These medians follow whichever modes still carry the heat, so more scattering can raise them.", "Branches are counted from the lowest at each wavevector.", "The phonons' mesh has 1,430 wavevectors, and a listed mode's share of the heat is that of all its equivalent wavevectors together. The modes nearest Γ also stand for the longer waves that the mesh misses, so their shares, and those of the lowest frequencies, depend on the mesh.", "Tunnelling between branches is in the conductivity, and is left out of the shares of the heat and of the medians.", "The grains' walls are taken to scatter every phonon. The values by axis within one grain have the bulk crystal's tunnelling.", "An element's sites are numbered in the order in which the structure lists them.", "Wavevectors q are in the reciprocal axes of the conventional cell.", "The values leave out spin–orbit coupling.", "The remaining notes are on the crystal's structure and ground state.", "The gap in r²SCAN+rVV10 is typically 20 to 30% too narrow, by our tests."], "values": {"conductivity_W_per_m_K": 14, "conductivity_by_axis_W_per_m_K": {"a": 16, "b": 13, "c": 14}, "principal_conductivities_W_per_m_K": [13, 14, 16], "isotopically_pure_conductivity_W_per_m_K": 15, "conductivity_in_100_nm_grains_W_per_m_K": 5.4, "conductivity_by_axis_within_one_100_nm_grain_W_per_m_K": {"a": 5.7, "b": 5.1, "c": 5.2}, "frequency_below_which_heat_is_carried_in_100_nm_grains_cm-1": {"50%": 58, "90%": 152}, "percent_of_heat_by_the_lowest_three_branches_in_100_nm_grains": 65, "lattice_thermal_diffusivity_mm2_per_s": 9.8, "isochoric_heat_capacity_MJ_per_m3_K": 1.46, "heat_carriers": {"median_free_path_nm": 220, "median_speed_km_per_s": 2.6, "median_lifetime_ps": 79, "percent_of_heat_capacity_that_carries_half_the_heat": 0.78}, "frequency_below_which_heat_is_carried_cm-1": {"50%": 41, "90%": 92}, "percent_of_heat_by_frequency_cm-1": {"0 to 20": 16, "20 to 40": 32, "40 to 60": 31, "60 to 80": 9, "80 to 100": 4, "100 to 120": 2, "120 to 140": 1, "140 to 160": 2, "over 160": 3}, "percent_of_heat_by_branch": {"1": 31, "2": 34, "3": 20, "4": 3, "5": 2, "6": 2, "7 to 24": 9}, "modes_that_carry_the_most_heat": [{"branch": 2, "at": "q = (0, 1/13, 1/11)", "equivalent_wavevectors": 4, "frequency_cm-1": 20, "speed_km_per_s": 3.4, "lifetime_ps": 260, "percent_of_heat": 1.9}, {"branch": 1, "at": "q = (1/5, 0, 0)", "equivalent_wavevectors": 2, "frequency_cm-1": 18, "speed_km_per_s": 3.1, "lifetime_ps": 450, "percent_of_heat": 1.7}, {"branch": 3, "at": "q = (0, 0, 1/11)", "equivalent_wavevectors": 2, "frequency_cm-1": 29, "speed_km_per_s": 5.0, "lifetime_ps": 170, "percent_of_heat": 1.7}, {"branch": 3, "at": "q = (1/5, 0, −1/11)", "equivalent_wavevectors": 2, "frequency_cm-1": 32, "speed_km_per_s": 5.2, "lifetime_ps": 150, "percent_of_heat": 1.6}, {"branch": 2, "at": "q = (0, 1/13, 0)", "equivalent_wavevectors": 2, "frequency_cm-1": 15, "speed_km_per_s": 3.0, "lifetime_ps": 580, "percent_of_heat": 1.6}, {"branch": 2, "at": "q = (1/5, 0, 0)", "equivalent_wavevectors": 2, "frequency_cm-1": 19, "speed_km_per_s": 3.0, "lifetime_ps": 430, "percent_of_heat": 1.5}, {"branch": 3, "at": "q = (1/5, 1/13, 0)", "equivalent_wavevectors": 4, "frequency_cm-1": 38, "speed_km_per_s": 4.9, "lifetime_ps": 100, "percent_of_heat": 1.5}, {"branch": 3, "at": "q = (1/5, 1/13, −1/11)", "equivalent_wavevectors": 4, "frequency_cm-1": 41, "speed_km_per_s": 5.2, "lifetime_ps": 87, "percent_of_heat": 1.5}], "heat_capacity_weighted_anharmonic_linewidth_percent_of_frequency": 0.81, "cubic_forces_at_classical_thermal_displacements_percent_of_harmonic": 18, "four_phonon_percent_of_heat_carrying_phonons_scattering": 8, "tunnelling_percent_of_conductivity": 1}, "structure": {"cell": {"a": 12.981, "b": 5.911, "c": 5.949, "beta": 117.08}, "sites": [["Mg", "4c", 0.129, 0, 0.871], ["Sn", "4c", 0.1257, 0.4899, 0.3791], ["As", "2a", 0, 0.7481, 0], ["P", "2b", 0, 0.2456, 0.5], ["P", "4c", 0.2496, 0.2421, 0.2555]], "relaxed_in": "r²SCAN+rVV10", "starting_structure": "a calculated one from the Open Quantum Materials Database"}, "ground_state": {"method": "r²SCAN+rVV10", "program": "dft", "energy_above_hull_meV_per_atom": 2, "magnetic_order": "none"}, "notes_on_the_results": {"notes": ["The direction of the lowest principal value lies along b.", "The conductivity would be 9% higher without four-phonon scattering, and unchanged in the relaxation-time approximation.", "Our own correction for the longest sound waves, which phono3py's mesh samples poorly, gives 13% of the conductivity.", "By the fitted force constants, the lowest optical mode at Γ is 81 cm⁻¹, with 55% of its kinetic energy on Sn, 18% on As, 15% on P (12% on P2) and 12% on Mg; and the lowest mode of the waves that double the cell, at q = (1, 0, 1/2), is 53 cm⁻¹, with 61% of its kinetic energy on Sn and 25% on As.", "A separate calculation of its harmonic spectrum, by frozen waves, found no imaginary mode at its own wavevectors."]}, "run_times": {"this_property": ["Drawing of randomly displaced supercells: 2 s on 4 vCPUs (AMD EPYC).", "r²SCAN+rVV10 single point, 153 runs: from 7 s (24 atoms, 12 k-points) to 84 s (40 atoms, 2×2×2 k-mesh) on 4 vCPUs, summing to 59 min.", "r²SCAN+rVV10 single point, 2 runs: 3 s (24 atoms, 32 k-points) and 3 s (40 atoms, 9 k-points) on one H100 GPU.", "r²SCAN+rVV10 single point, 27 runs: from 5 s (32 atoms, 9 k-points) to 14 s (32 atoms, 12 k-points) on 16 vCPUs, summing to 3.8 min.", "r²SCAN DFPT permittivity and Born charges with their ground state (8 atoms, 75 k-points, 7×7×7 k-mesh for the density and further k-points of its own for the field's response): 63 s on 16 vCPUs (AMD EPYC).", "phono3py and FourPhonon, phonon Boltzmann transport with three-phonon scattering and randomly sampled four-phonon processes, after a fit of force constants to given forces (8 atoms, 1,430 three-phonon q-points): 5.2 min on 16 vCPUs (AMD EPYC).", "Together these used 6.6 vCPU-hours and 6 s of an H100."]}}